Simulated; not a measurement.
{"formula": "Gd2HfN3", "space_group": "P-3m1", "property": "Bader charges", "method": {"name": "r²SCAN, with Bader's analysis of the density", "program": "our DFT code", "known_error": "In our tests on over 100 crystals, our DFT code's and VASP's mean charges of an element differed by 0.01 e in the median, and by about 0.3 e at most, in perchlorates, where our DFT code's match a calculation with all the electrons."}, "notes": ["Sites are numbered by element in the order of the structure's list, and are given only where an element's atoms differ by 0.05 e or more.", "A Bader charge is not an oxidation state: in a salt it's usually smaller, and in an alloy it also counts how the atoms share the space.", "Our own script averages the atoms' charges, and gives any maximum of the density on a bond between two like atoms of a non-metal or metalloid to those atoms.", "Electrons between the atoms, as in an electride, count as an atom's unless the density has a maximum there.", "The values leave out spin–orbit coupling.", "The remaining notes are on the crystal's structure and ground state.", "r²SCAN can choose the wrong magnetic order in a metal."], "caution": "The crystal's structure or ground state is in some doubt; see the notes after the results.", "values": {"mean_charges_e": {"Gd": 1.72, "Hf": 2.25, "N": -1.89}, "charges_of_unlike_sites_e": {"N1": -1.86, "N2": -1.91}, "mean_basin_volumes_Å3": {"Gd": 14.9, "Hf": 11.4, "N": 14.0}}, "structure": {"cell": {"a": 3.371, "c": 8.441}, "sites": [["Gd", "2d", "1/3", "2/3", 0.33], ["Hf", "1a", 0, 0, 0], ["N", "1b", 0, 0, 0.5], ["N", "2d", "1/3", "2/3", 0.8577]], "relaxed_in": "r²SCAN", "starting_structure": "a calculated one from the Open Quantum Materials Database"}, "ground_state": {"method": "r²SCAN", "program": "our DFT code", "energy_above_hull_meV_per_atom": 11, "magnetic_order": "antiferromagnetic", "kind_of_order_is_decided_in_this_method": false}, "notes_on_the_results": {"notes": ["The remaining notes are on the crystal's structure and ground state.", "The magnetic order is undecided, since the lowest states are too close to rank with confidence."]}, "run_times": {"this_property": ["Our DFT code, r²SCAN single point with Bader charges (6 atoms, 1,125 k-points, spin-polarised): 36 s on 4 vCPUs (AMD EPYC)."]}}